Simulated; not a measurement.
{"formula": "C6H18F4O2P2Si", "space_group": "P2_1/c", "property": "refractive index and optical absorption", "method": {"name": "r²SCAN+rVV10 by independent particles, moved to HSE06's gap, without excitons, local fields, phonons or spin–orbit coupling", "program": "dft", "known_error": "In our tests on three crystals of molecules or rare-gas atoms the refractive index was 6 to 9% too high, partly because their relaxed cells are denser than the measured ones."}, "notes": ["The onsets rest on HSE06's gap, which is too narrow in such crystals, and leave out excitons, which lower a real edge and so take back much of that error, or reverse it. In our two tests, that gap lay 0.3 and 0.4 eV above the measured edge of absorption.", "The remaining notes are on the crystal's structure and ground state.", "In a crystal of molecules, the gap in r²SCAN+rVV10 was typically 35 to 45% narrower than by G₀W₀ in our tests."], "values": {"refractive_index_at_long_wavelengths": 1.54, "electronic_permittivity": 2.36, "refractive_index_at_589_nm": 1.55, "birefringence_at_long_wavelengths": 0.007, "birefringence_at_589_nm": 0.007, "abbe_number": 76, "onset_of_direct_absorption_at_1_per_μm_eV": 8.52, "onset_above_band_gap_eV": 0.37, "onset_of_direct_absorption_at_10_per_μm_eV": 8.94, "direct_absorption_at_589_nm_per_μm": 0, "efficiency_of_an_ideal_solar_cell_0.5_μm_thick_by_direct_absorption_percent": 0.0}, "structure": {"cell": {"a": 6.138, "b": 9.343, "c": 11.269, "beta": 116.39}, "sites": [["H", "4e", 0.1587, 0.2128, 0.4212], ["H", "4e", 0.174, 0.0849, 0.6353], ["H", "4e", 0.1915, 0.707, 0.9117], ["H", "4e", 0.2803, 0.1993, 0.3047], ["H", "4e", 0.2838, 0.0472, 0.4004], ["H", "4e", 0.2788, 0.59, 0.1209], ["H", "4e", 0.2804, 0.681, 0.7809], ["H", "4e", 0.4516, 0.0181, 0.7627], ["H", "4e", 0.4625, 0.7118, 0.4227], ["Si", "2a", 0, 0, 0], ["C", "4e", 0.1818, 0.1426, 0.3502], ["C", "4e", 0.2684, 0.5107, 0.1895], ["C", "4e", 0.2783, 0.7452, 0.3554], ["P", "4e", 0.1115, 0.5898, 0.2736], ["O", "4e", 0.0981, 0.0202, 0.871], ["F", "4e", 0.1732, 0.1418, 0.0787], ["F", "4e", 0.2332, 0.6113, 0.5839]], "relaxed_in": "r²SCAN+rVV10", "starting_structure": "a measured one from the Crystallography Open Database"}, "ground_state": {"method": "r²SCAN+rVV10", "program": "dft", "energy_above_hull_meV_per_atom": 0, "magnetic_order": "none"}, "notes_on_the_results": {"notes": ["Every transition is moved up by 1.21 eV, which makes the least direct gap 8.15 eV, as in HSE06. That is also its band gap.", "The transition across r²SCAN+rVV10's least direct gap, at Γ, is forbidden or nearly so: its Kane energy 2|p|²/m is under 0.01 eV. The first transition at that point whose mean Kane energy is 1 eV or more lies 0.33 eV higher.", "Direct absorption that is under 1 per μm, but can still matter in a thick piece, begins at the least direct gap of 8.15 eV.", "Some polarisation reaches 1 per μm at 8.48 eV, and at 8.77 eV all of them do, a spread of 0.29 eV. The first polarisation lies at 39° from a and the last at 13° from c, 89° apart.", "Up to 15 eV, the mean ε₂, smoothed by 0.1 eV, has a peak of 3.8 at 12.7 eV.", "The remaining notes are on the crystal's structure and ground state.", "Its volume ends 6% smaller than in the measured structure from which it began. The calculation leaves out thermal and zero-point expansion."]}, "run_times": {"this_property": ["HSE06 single point with band energies (66 atoms, 12 k-points, bands at 8 k-points): 46 s on 16 vCPUs (Intel Xeon).", "r²SCAN+rVV10 single point with independent-particle optics (66 atoms, 36 k-points, 262 bands, k·p interpolation between the k-points): 1.9 min on 16 vCPUs (Intel Xeon).", "r²SCAN+rVV10 single point with independent-particle optics (66 atoms, 36 k-points, 1 k-point for the optics, 117 empty bands): 29 s on 16 vCPUs (Intel Xeon).", "Together these used 50 vCPU-minutes."]}}